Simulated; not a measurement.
{"formula": "Ba2Zn4Ge3Si", "space_group": "P-4m2", "property": "optical response and colour of a metal", "method": {"name": "r²SCAN", "program": "dft", "known_error": "In our tests on 21 metals, its reflectance near 633 nm missed the measured one by 4 percentage points in the median, but by 19 to 28 in copper, TiN and AuAl₂, and in an earlier test by 38 in VN."}, "notes": ["The spectrum is that of independent particles, without local fields or spin–orbit coupling. The free electrons' damping isn't calculated, but taken as 0.1 eV. The transitions between bands are smeared by 0.1 eV, and their lifetimes, which would smooth peaks and dips, are left out.", "A reflectance is a flat surface's at normal incidence, and the colour is that of its mirror reflection in daylight. They and ε are means over polarisations. The film is free-standing and has that mean ε, and the sunlight is AM1.5G. The sphere is far smaller than the wavelength, and a value for a range is a mean over photon energy.", "The lowest plasmon is taken as the first energy at which ε₁ rises through zero with an ε₂ under 2, or under 5 if that zero is sharp. The strongest peak of energy loss can lie far higher. Over 8 eV ε₁ often grazes zero, so the plasmon can be many eV wide, and another zero could have counted. Its energy hasn't been tested against measurement."], "structure": {"cell": {"a": 4.47, "c": 10.661}, "sites": [["Ba", "2g", 0, 0.5, 0.2484], ["Zn", "1a", 0, 0, 0], ["Zn", "1b", 0.5, 0.5, 0], ["Zn", "2g", 0, 0.5, 0.6264], ["Ge", "1c", 0.5, 0.5, 0.5], ["Ge", "2g", 0, 0.5, 0.8696], ["Si", "1d", 0, 0, 0.5]], "relaxed_in": "r²SCAN", "starting_structure": "a calculated one from the Alexandria database"}, "values": {"unscreened_plasma_energy_of_free_electrons_eV": 4.68, "least_unscreened_plasma_energy_over_polarisations_eV": 2.01, "polarisation_of_plasmon_and_onset": "across c", "lowest_plasmon_eV": 12.32, "interband_onset_eV": null, "reflectance_percent": {"450 nm": 54, "550 nm": 50, "633 nm": 46, "650 nm": 45}, "permittivity_at_633_nm": {"ε1": 11, "ε2": 19}, "interband_ε2": {"0.5 eV": 45, "0.75 eV": 22, "1 eV": 13, "1.25 eV": 7.5, "1.5 eV": 8.2, "2 eV": 19, "3 eV": 20, "5 eV": 7.2}, "colour_CIELAB": {"L*": 76, "a*": -2, "b*": -5, "C*": 5}, "sunlight_absorbed_by_an_opaque_piece_percent": 45, "daylight_through_a_10_nm_film_percent": 21, "width_of_hyperbolic_range_eV": 0.38, "absorption_of_a_small_sphere_in_water_um2_per_um3": {"400 to 700 nm": 11, "700 to 1350 nm": 7.0}, "mean_interband_ε2_from_800_to_2500_nm": 16}, "ground_state": {"method": "r²SCAN", "program": "dft", "energy_above_hull_meV_per_atom": 24, "magnetic_order": "none"}, "notes_on_the_results": {"notes": ["The free electrons' plasma energy is 4.68 eV (5.6 across c and 2.0 along c). The plasmon is given for light polarised across c, where the crystal conducts best. That polarisation's ε₁ first rises through zero at 1.56 eV, but with an ε₂ of 10 that is too damped to count as a plasmon. The lowest zero that is sharp, or has little loss, is the plasmon at 12.32 eV.", "Up to 8 eV, the mean ε₂ of the transitions between bands has a local peak of 22 at 2.6 eV. For light polarised across c, the ε₂ of the transitions between bands is already over 1 at 0.3 eV, the lowest energy that is looked at, so no onset is given. A clear window, in which it stays under 1 just above the plasmon, is looked for only where the plasmon lies under 5 eV.", "At 633 nm, by axis, ε is 7.1 + 14i across c and 19 + 29i along c. Depending on the polarisation, it reflects 42% across c and 55% along c, a contrast of 13 points.", "Between 0.5 and 5 eV, a small sphere of it in water absorbs with its most prominent peak at 1.46 eV, where its cross-section for each volume is 11 μm² per μm³ and ε is −3.1 + 9.5i for the polarisation that absorbs most. By 5 eV that cross-section has risen further, to 72. The sphere's plasmon needs ε₁ near −3.5 and a small ε₂.", "From 0.93 eV to 1.31 eV the crystal is hyperbolic: ε₁ is negative for one polarisation and positive for another, and in both larger in size than ε₂. The loss matters least at 1.12 eV, where ε is −21 + 15i across c and 13 + 5.5i along c. Its lower end is set by the positive ε₁, and just beyond it ε is 7.1 + 7.4i along c. Its upper end is set by the negative ε₁, and just beyond it ε is −9.2 + 9.6i across c."]}, "run_times": {"this_property": ["r²SCAN single point with independent-particle optics (10 atoms, 294 k-points, 147-point k-mesh for the optics, 129 bands, k·p interpolation between the k-points): 48 s on 4 vCPUs (AMD EPYC)."]}}